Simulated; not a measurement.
{"formula": "TmCuAl", "space_group": "P-62m", "property": "optical response and colour of a metal", "method": {"name": "r²SCAN", "program": "our DFT code", "known_error": "In our tests on 21 metals, its reflectance near 633 nm missed the measured one by 4 percentage points in the median, but by 19 to 28 in copper, TiN and AuAl₂, and in an earlier test by 38 in VN."}, "notes": ["The spectrum is that of independent particles, without local fields or spin–orbit coupling. The free electrons' damping isn't calculated, but taken as 0.1 eV. The transitions between bands are smeared by 0.1 eV, and their lifetimes, which would smooth peaks and dips, are left out.", "A reflectance is a flat surface's at normal incidence, and the colour is that of its mirror reflection in daylight. They and ε are means over polarisations. The film is free-standing and has that mean ε, and the sunlight is AM1.5G. The sphere is far smaller than the wavelength, and a value for a range is a mean over photon energy.", "r²SCAN puts the filled d bands of Cu too high, so any transitions from them begin too low, in a true metal by some tenths of an eV. The 4f electrons of Tm are held in the core, so every transition from or to them is missing.", "The lowest plasmon is taken as the first energy at which ε₁ rises through zero with an ε₂ under 2, or under 5 if that zero is sharp. The strongest peak of energy loss can lie far higher. Over 8 eV ε₁ often grazes zero, so the plasmon can be many eV wide, and another zero could have counted. Its energy hasn't been tested against measurement.", "The remaining notes are on the crystal's structure and ground state.", "Tm is calculated as trivalent, with its 4f electrons held in the core, so their moment and levels are left out. Its PAW file is pslibrary's, regenerated with an added f projector that was set by agreement with VASP."], "caution": "The crystal's structure or ground state is in some doubt; see the notes after the results.", "structure": {"cell": {"a": 6.922, "c": 3.945}, "sites": [["Tm", "3f", 0.4148, 0, 0], ["Cu", "1a", 0, 0, 0], ["Cu", "2d", "1/3", "2/3", 0.5], ["Al", "3g", 0.7639, 0, 0.5]], "relaxed_in": "r²SCAN", "starting_structure": "a calculated one from the Materials Project"}, "values": {"unscreened_plasma_energy_of_free_electrons_eV": 4.19, "least_unscreened_plasma_energy_over_polarisations_eV": 3.84, "polarisation_of_plasmon_and_onset": "along c", "lowest_plasmon_eV": 14.75, "interband_onset_eV": null, "reflectance_percent": {"450 nm": 55, "550 nm": 54, "633 nm": 54, "650 nm": 55}, "permittivity_at_633_nm": {"ε1": -2.0, "ε2": 18}, "interband_ε2": {"0.5 eV": 47, "0.75 eV": 37, "1 eV": 30, "1.25 eV": 24, "1.5 eV": 24, "2 eV": 17, "3 eV": 13, "5 eV": 6.7}, "plasmonic_quality_−ε1/ε2_at_633_nm": 0.11, "colour_CIELAB": {"L*": 78, "a*": 0, "b*": 0, "C*": 1}, "sunlight_absorbed_by_an_opaque_piece_percent": 41, "daylight_through_a_10_nm_film_percent": 24, "width_of_hyperbolic_range_eV": 0.0, "absorption_of_a_small_sphere_in_water_um2_per_um3": {"400 to 700 nm": 16, "700 to 1350 nm": 5.7}, "mean_interband_ε2_from_800_to_2500_nm": 32}, "ground_state": {"method": "r²SCAN", "program": "our DFT code", "energy_above_hull_meV_per_atom": 0, "magnetic_order_without_4f_moments": "none"}, "notes_on_the_results": {"notes": ["The free electrons' plasma energy is 4.19 eV (3.8 across c and 4.8 along c). The plasmon is given for light polarised along c, where the crystal conducts best. That polarisation's ε₁ first rises through zero at 1.43 eV, but with an ε₂ of 18 that is too damped to count as a plasmon. The lowest zero that is sharp, or has little loss, is the plasmon at 14.75 eV.", "For light polarised along c, the ε₂ of the transitions between bands is already over 1 at 0.3 eV, the lowest energy that is looked at, so no onset is given. A clear window, in which it stays under 1 just above the plasmon, is looked for only where the plasmon lies under 5 eV.", "At 633 nm, depending on the polarisation, it reflects 53% across c and 57% along c, a contrast of 5 points by the unrounded values.", "The absorption of a small sphere of it in water has no strong, clear peak between 0.5 and 5 eV, but rises to 77 μm² per μm³ by 5 eV. The sphere's plasmon needs ε₁ near −3.5 and a small ε₂.", "From 3.20 eV to 3.54 eV, ε₁ is negative for one polarisation and positive for another, and that is the widest of several such stretches. But to count as hyperbolic it has to be larger in size than ε₂ in both, and no such range is 0.05 eV wide. Within that stretch it comes nearest at 3.36 eV, where ε is −4.7 + 11i across c and 1.6 + 11i along c.", "The remaining notes are on the crystal's structure and ground state.", "Learned potentials relaxed some other structures of this formula and put them higher, and DFT didn't calculate them, so one may still be lower."]}, "run_times": {"this_property": ["Our DFT code, r²SCAN single point with independent-particle optics (9 atoms, 539 k-points, 64 empty bands): 30 min on 4 vCPUs (Intel Xeon)."]}}